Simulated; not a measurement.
{"formula": "LiSrBi", "space_group": "Pnma", "property": "Seebeck coefficient against doping and temperature", "of": {"carriers": "holes"}, "method": {"name": "Boltzmann equation at a constant relaxation time, on r²SCAN's bands with spin–orbit coupling and without rVV10", "program": "The DFT code and BoltzTraP2 26.3.1", "known_error": "In our tests on 18 doped crystals with gaps under 1 eV in r²SCAN, it missed 76 measured coefficients by 24 μV/K in the median, and nine in ten by under 100. Our checks add no k-points between the lines that a note describes, so a value can occasionally be off by several times what they show, above all where many bands cross near an edge, as in a supercell."}, "notes": ["The undoped values hang on the gap, and the coefficient above all on the assumption that electrons and holes have the same relaxation time. At 300 K they hold only for a perfect crystal, since a real one's defects can outnumber so few carriers.", "Each mass is that of one parabolic band with as many holes and the same conductivity or Seebeck coefficient. Those are of the holes alone, and count the undoped crystal's own among them.", "The values without an axis are for grains of all orientations side by side.", "While one sign of carrier conducts, the coefficient depends on how the relaxation time changes with energy, and not on its length. The second set of values has scattering in proportion to the density of states, which in doped crystals missed measurements by more, nearly always falling short, and sometimes had the wrong sign.", "Doping only moves the Fermi level in the static crystal's bands, which is crude at 10²¹ per cm³. Phonon drag and polarons are left out, and whether the crystal can be so doped or so heated isn't calculated.", "The remaining notes are on the crystal's structure and ground state.", "The ground state's two gaps alone don't show whether spin–orbit coupling has inverted the bands.", "Without spin–orbit coupling, the gap in r²SCAN+rVV10 of a compound of Pb, Bi or Po can be far wider than the real one, as it is in PbTe and Bi₂Te₃.", "With spin–orbit coupling a gap in r²SCAN+rVV10 is usually too narrow, unless the bands are inverted, so it needn't be nearer the real one than the gap without."], "caution": "Some of these results are doubtful; see the notes after them.", "values": {"net_doping_per_cm3": [1e+18, 1e+19, 1e+20, 1e+21], "seebeck_coefficient_microvolt_per_K": {"300 K": [312, 150, 54, null], "600 K": [352, 247, 103, null], "900 K": [95, 253, 144, null]}, "seebeck_coefficient_with_scattering_by_density_of_states_microvolt_per_K": {"300 K": [237, 79, 23, null], "600 K": [326, 164, 49, null], "900 K": [245, 210, 76, null]}, "seebeck_coefficient_by_axis_microvolt_per_K": {"a": {"300 K": [292, 125, 47, null], "600 K": [370, 220, 92, null], "900 K": [217, 258, 131, null]}, "b": {"300 K": [356, 187, 60, null], "600 K": [292, 276, 112, null], "900 K": [-40, 231, 154, null]}, "c": {"300 K": [332, 169, 57, null], "600 K": [382, 263, 107, null], "900 K": [120, 269, 149, null]}}, "conductivity_over_relaxation_time_1e18_per_ohm_m_s": {"300 K": [0.12, 1.1, 8.4, null], "600 K": [0.12, 0.96, 8.1, null], "900 K": [0.5, 1.0, 7.6, null]}, "conductivity_over_relaxation_time_by_axis_1e18_per_ohm_m_s": {"a": {"300 K": [0.22, 1.7, 9.3, null], "600 K": [0.17, 1.3, 8.9, null], "900 K": [0.52, 1.2, 8.2, null]}, "b": {"300 K": [0.064, 0.69, 7.9, null], "600 K": [0.095, 0.74, 7.6, null], "900 K": [0.55, 0.9, 7.2, null]}, "c": {"300 K": [0.087, 0.84, 8.0, null], "600 K": [0.099, 0.83, 7.7, null], "900 K": [0.43, 0.9, 7.3, null]}}, "undoped_seebeck_coefficient_microvolt_per_K": {"300 K": 247, "600 K": 86, "900 K": 46}, "undoped_seebeck_coefficient_with_scattering_by_density_of_states_microvolt_per_K": {"300 K": 667, "600 K": 343, "900 K": 241}, "undoped_seebeck_coefficient_by_axis_microvolt_per_K": {"a": {"300 K": 631, "600 K": 293, "900 K": 190}, "b": {"300 K": -381, "600 K": -161, "900 K": -97}, "c": {"300 K": 445, "600 K": 144, "900 K": 71}}, "undoped_conductivity_over_relaxation_time_1e18_per_ohm_m_s": {"300 K": 0.00029, "600 K": 0.06, "900 K": 0.48}, "undoped_conductivity_over_relaxation_time_by_axis_1e18_per_ohm_m_s": {"a": {"300 K": 0.00039, "600 K": 0.067, "900 K": 0.48}, "b": {"300 K": 0.00029, "600 K": 0.067, "900 K": 0.55}, "c": {"300 K": 0.00017, "600 K": 0.046, "900 K": 0.41}}, "undoped_carriers_of_each_sign_per_cm3": {"300 K": 1500000000000000.0, "600 K": 3.8e+17, "900 K": 3.4e+18}, "fermi_level_below_the_valence_band_top_eV": {"300 K": [-0.02, 0.05, 0.22, null], "600 K": [-0.11, 0.01, 0.2, null], "900 K": [-0.14, -0.05, 0.18, null]}, "conductivity_mass_in_electron_masses": {"300 K": [0.23, 0.26, 0.33, null], "600 K": [0.28, 0.29, 0.35, null], "900 K": [0.32, 0.33, 0.37, null]}, "seebeck_mass_in_electron_masses": {"300 K": [0.24, 0.28, 0.4, null], "600 K": [0.32, 0.33, 0.4, null], "900 K": [0.36, 0.37, 0.42, null]}, "highest_power_factor_over_relaxation_time_1e10_W_per_m_K2_s": {"300 K": 2.9, "600 K": 8.7, "900 K": 16}, "doping_at_that_power_factor_per_cm3": {"300 K": 4e+19, "600 K": 7e+19, "900 K": 1e+20}, "seebeck_coefficient_at_that_power_factor_microvolt_per_K": {"300 K": 89, "600 K": 121, "900 K": 128}, "with_a_coefficient_of_at_least_100_microvolt_per_K": {"highest_power_factor_over_relaxation_time_1e10_W_per_m_K2_s": {"300 K": 2.8}, "doping_at_that_power_factor_per_cm3": {"300 K": 3e+19}, "seebeck_coefficient_at_that_power_factor_microvolt_per_K": {"300 K": 102}}, "gap_of_these_bands_eV": 0.44}, "structure": {"cell": {"a": 8.148, "b": 4.894, "c": 8.594}, "sites": [["Li", "4c", 0.1589, 0.25, 0.0753], ["Sr", "4c", 0.0038, 0.25, 0.7077], ["Bi", "4c", 0.276, 0.25, 0.4062]], "relaxed_in": "r²SCAN+rVV10", "starting_structure": "a calculated one from the Materials Project"}, "ground_state": {"method": "r²SCAN+rVV10", "program": "dft", "energy_above_hull_meV_per_atom": 0, "magnetic_order": "none"}, "notes_on_the_results": {"notes": ["The undoped crystal's own electrons and holes change the coefficient by 10 μV/K or more up to 10¹⁸ per cm³ at 600 K and up to 10¹⁹ at 900 K, and the second set's often at heavier doping and lower temperature too. Those values hang on the gap, and on giving electrons and holes the same relaxation time. r²SCAN usually makes a gap too narrow. HSE06 gives these bands a gap of 0.49 eV.", "The bands have a gap of 0.44 eV, against a gap of 0.94 eV without spin–orbit coupling.", "Within 0.3 eV of their top, the valence bands have maxima at Γ (one valley) and at Γ (one valley, 0.09 eV lower).", "The sums count the calculated bands' states within 1.2 eV of the band edges, with BoltzTraP2's limit on the Fermi function's argument (fd._FD_XMAX) set to 60. For the second set, our script finds the mean squared velocity at each energy in bins of 0.005 meV, on up to eight randomly shifted k-meshes.", "BoltzTraP2 interpolated the bands from 652 k-points that symmetry leaves distinct, and misses further points near the edges by about 1 meV. The crystal's lattice planes lie up to 8.6 Å apart, so each k-point near a band edge was put on a line of 16 across the zone, at right angles to those planes. As a check, the sums were repeated with lines of half as many, and with a Fourier series that is smoother from one line to the next, each time with other random shifts. That changes the given tables of Seebeck coefficients and conductivities by 4% or less, with a coefficient's size taken as at least 86 μV/K and at most 500.", "A null Seebeck coefficient at one doping is where the Fermi level would lie over 0.5 eV beyond the gap, which wasn't calculated.", "The highest power factor is sought among the dopings of 10¹⁷ to 10²¹ per cm³ that give the coefficient the carriers' own sign, and leave the Fermi level within 0.5 eV of the gap. At 300 K its coefficient is under 100 μV/K in size, so the carriers' own conduction of heat would leave a poor thermoelectric.", "The remaining notes are on the crystal's structure and ground state.", "Only estimates put some other structures of this formula higher, so one may still be lower. They rest partly on a stored DFT result in the DFT code's r²SCAN, shifted by a fit to the scale of the DFT code's r²SCAN+rVV10, and partly on a structure that a learned potential relaxed, and DFT didn't."]}, "run_times": {"this_property": ["r²SCAN single point, 2 runs (12 atoms): 11 s (45 k-points) and 28 s (128 k-points) on 4 vCPUs (Intel Xeon).", "r²SCAN single point with band energies (12 atoms, 72 k-points, bands at 87 k-points): 10 s on 16 vCPUs (AMD EPYC).", "r²SCAN single point with band energies (12 atoms, 72 k-points, bands at 4 k-points): 13 s on 4 vCPUs (AMD EPYC).", "r²SCAN+SOC single point with band energies, 4 runs (12 atoms, 54 k-points): from 17 s (bands at 14 k-points) to 56 s (bands at 90 k-points) on 16 vCPUs (Intel Xeon), summing to 2.4 min.", "r²SCAN+SOC single point with band energies, 2 runs (12 atoms, 54 k-points, bands at 230 k-points): 76 s to 5.0 min each on 16 vCPUs (Intel Xeon).", "BoltzTraP2, band interpolation and Boltzmann transport, 3 runs (12 atoms, 8 bands): from 14 s to 33 s (both of those: 652 irreducible k-points) on 4 vCPUs (AMD EPYC), summing to 73 s.", "BoltzTraP2, band interpolation and search for valleys (12 atoms, 8 bands, 198 irreducible k-points): 6 s on 4 vCPUs (AMD EPYC).", "Together these used 2.5 vCPU-hours."]}}